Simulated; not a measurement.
{"formula": "Sr3YS4", "space_group": "Cmmm", "property": "relaxed structure and formation energy", "method": {"name": "r²SCAN+rVV10", "program": "dft"}, "notes": ["A learned potential took the relaxation's first steps, and DFT finished it. No distortion of lower symmetry was looked for, except any that an order of spins or orbitals brings, so the crystal may be unstable against one.", "The hull is built from a list of measured and predicted phases of these elements, in the same method. Most of those were relaxed by a learned potential and then loosely by DFT, which in a few left the potential's cell as it was.", "In our tests the cohesive energies of 22 transition metals missed by 0.4 eV per atom on average, and a compound carries its elements' errors in proportion.", "The states at the Fermi level are averaged over about 0.1 eV.", "A label such as Sr1 counts that element's sites, in the structure's order.", "Our list of phases has no other structure of this formula, so none was compared."], "values": {"formation_energy_eV_per_atom": -2.408, "energy_above_hull_meV_per_atom": 36, "cohesive_energy_eV_per_atom": 5.22, "band_gap_eV": 0.0, "states_at_fermi_level_per_eV_per_atom": 0.23, "unenhanced_sommerfeld_coefficient_mJ_per_K2_per_mol_of_atoms": 0.55, "density_g_per_cm3": 3.96, "volume_Å3_per_atom": 25.16, "magnetic_order": "none", "dimensions_of_bonding": 3, "is_polar": false, "nearest_neighbours_Å": {"Y–S": 2.82, "Sr–S": 2.93}, "neighbours": {"Sr1": "6 S (4 at 3.03 and 2 at 3.04 Å) [SrS₆ octahedron, angles 86 to 94°]", "Sr2": "6 S at 2.93 Å [SrS₆ octahedron, angles 86 to 94°]", "Y": "6 S (2 at 2.82 and 4 at 2.84 Å) [YS₆ octahedron, angles 87 to 93°]", "S1": "2 Y at 2.84 Å and 4 Sr (2 at 2.93 and 2 at 3.03 Å)", "S2": "1 Y at 2.82 Å and 5 Sr (4 at 2.93 and 1 at 3.04 Å)"}, "lowest_mixture_of_other_formulas": [{"formula": "SrS", "space_group": "Fm-3m", "share_of_atoms": 0.75, "formation_energy_eV_per_atom": -2.489, "structure_is_from": "the Materials Project"}, {"formula": "YS", "space_group": "Fm-3m", "share_of_atoms": 0.25, "formation_energy_eV_per_atom": -2.308, "structure_is_from": "the Materials Project"}], "energy_above_that_mixture_meV_per_atom": 36}, "structure": {"cell": {"a": 8.324, "b": 11.719, "c": 4.127}, "sites": [["Sr", "2a", 0, 0, 0], ["Sr", "4f", 0.25, 0.25, 0.5], ["Y", "2b", 0.5, 0, 0], ["S", "4h", 0.2659, 0, 0.5], ["S", "4i", 0, 0.2597, 0]], "relaxed_in": "r²SCAN+rVV10", "before_relaxation": {"source": "a calculated one from the Alexandria database", "space_group": "Cmmm", "cell": {"a": 8.385, "b": 11.804, "c": 4.156}, "sites": [["Sr", "2a", 0, 0, 0], ["Sr", "4f", 0.25, 0.25, 0.5], ["Y", "2b", 0.5, 0, 0], ["S", "4h", 0.2664, 0, 0.5], ["S", "4i", 0, 0.2598, 0]]}}, "notes_on_the_results": {"notes": ["Through its 6 S, Sr1 shares edges with 10 Sr and 2 Y, and corners with 6 Y. Through its 6 S, Sr2 shares edges with 8 Sr and 4 Y, and corners with 6 Sr (Sr–S–Sr 175 to 176°). Through its 6 S, Y shares edges with 10 Sr and 2 Y, and corners with 6 Sr.", "The formation energy is relative to fcc Sr (ferromagnetic in r²SCAN+rVV10, unlike the real metal; the moments lower that metal by about 8 meV per Sr atom), hcp Y (ferromagnetic in r²SCAN+rVV10, unlike the real metal; the moments lower that metal by about 40 meV per Y atom) and orthorhombic S₈.", "No lower state came from starting with parallel or opposed spins."], "on_the_method": {"known_error": "On compounds with a large volume per atom in our tests, it missed measured formation enthalpies by 0.06 eV per atom and volumes by 1.7% on average. Its competing phases and elements may have used any of our builds. Put on one zero, their energies agreed within 0.13 meV per atom in nine of ten, but about one magnetic run in fifty ended in another state."}}, "run_times": {"relaxation_and_ground_state": ["The learned potential PET-MAD, first guess at the structure, which DFT may not use (8 atoms): 9 s on 4 vCPUs (Intel Xeon).", "r²SCAN+rVV10 single point, 7 runs (8 atoms): from 7 s (144 k-points, light settings) to 16 s (432 k-points) on 4 vCPUs (AMD EPYC), summing to 91 s.", "r²SCAN+rVV10 single point, 4 runs (16 atoms, spin-polarised, light settings): from 8 s (72 k-points) to 12 s (160 k-points) on 16 vCPUs (AMD EPYC), summing to 38 s.", "r²SCAN+rVV10 relaxation, 2 runs (8 atoms): 10 s (225 k-points, 5 steps) and 12 s (432 k-points, 3 steps) on 16 vCPUs (AMD EPYC).", "r²SCAN+rVV10 single point with band energies (8 atoms, 240 k-points, bands at 185 k-points): 10 s on 16 vCPUs (AMD EPYC).", "Together these used 25 vCPU-minutes."]}}